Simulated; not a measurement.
{"film": "amorphous In–Ga oxide (In:Ga = 2:1)", "defect": "one F in place of an O", "series": "F atoms in place of O in amorphous In–Ga oxide (In:Ga = 2:1), from site to site", "method": "Plane-wave PAW DFT in our DFT code, at the one k-point (¼, ¼, ¼) and at the film's own fixed lattice. r²SCAN found the structures, with the middle of a smooth cutoff at 330 eV in the searches and then at 540 eV. HSE06, DD-PBE0 and HISS are single points at those structures, at 510 eV. DD-PBE0 has 1/ε∞ = 0.259 of exact exchange, by the film's calculated ε∞, and HISS is a double range-separated hybrid. An even number of electrons was relaxed without spin, and then tested for a lower magnetic state in r²SCAN, but not in the hybrids. \"HSE06, relaxed\" is no single point, but has each structure converged again in HSE06. At each charge DFT relaxed starting structures about the site. Where a first round of those gave a form of the wanted sort, with an even number of electrons, a learned potential proposed more. The lowest form of that sort was taken, which needn't be the lowest in the cell. Where hops were searched, it then settled, step by step, into any lower minimum that it reaches with its charge kept, either over less than 0.2 eV or, if that minimum is no hop away, by a way no higher than its lowest hop. The film wasn't annealed about it. At +1 it's the ion F⁻ at the chosen O's site, or within 2.5 Å of it. At −1, r²SCAN searched for a form that traps two further electrons on metals, of which one lies within 4.2 Å of that site or of the ion. Where there is none, or the level (+1/−1) lies over the conduction edge, it's a shallow donor as far as this search shows, and any such trap is at most metastable. Its starts had the ion at or beside its site, so that form and level are for an ion that has had no time to diffuse away. Parting into a neutral vacancy and a distant ion is often lower, and is estimated apart, where both were calculated. That adds the vacancy's formation energy to that of the added ion that is its cell's lowest in r²SCAN, with no interaction or barrier. Charge 0 wasn't searched, since all three traps of one electron that we tested gave it to the band in a larger cell. A formation energy has the Fermi level at the same method's conduction edge, counts F from ½F₂ and O from ½O₂ at rest, and has Kumagai and Oba's correction for a charge's images. A level (q/q′) is the Fermi level at which those charges' lowest forms tie. Unless they say otherwise, levels are counted from the same method's conduction edge in the perfect cell, with its atoms at rest, so a positive one is in the band. The valence edge is that cell's highest filled level, and a level under it means that the holes would rather be in the band. Two charges' forms may lie at different places, and what is calculated from both then includes the energy of that move. The edges are from a 2×2×2 mesh through Γ. Electrons that spread over more than a quarter of the atoms are the band's, and give no value. Atoms' charges and spins, lengths and harmonic wavenumbers are r²SCAN's, the last with all but the defect's own atoms held. A free energy adds the ideal gases, those atoms' modes and an O₂'s spin states, less the chosen O's three modes for each O of the film that those atoms include or replace, and no other change in the film's vibrations or edges. To see whether the glass itself had relaxed, each of r²SCAN's forms was undone and relaxed, which can miss a gain. A form one hop away wasn't, and may include one. It's the end of a hop that was recorded, and others may end lower. In, Ga and Zn count as bonded to O, F or N within 2.65, 2.35 and 2.5 Å, and to Cl within 0.35 more. Two anions are bonded within 2.1 Å, or 2.3 with Cl. A metal's count of O leaves out an added O₂. Its bond to O is broken or made if it passes that length by 0.15 Å on both sides. Coordinates are in Å from the middle of the defect's anions, or from the O that has most of a lone hole, as are a form's distances to the chosen site and to other forms. The film's change leaves out any atom that is added or taken out, with its bonds.", "film's_making": "The film is modelled by 8 cubic, periodic and stoichiometric cells of 180 atoms, with no surface and no hydrogen of their own. A learned potential cooled each from a melt, at 10 K/ps from 1,900 to 700 K, at no pressure. r²SCAN relaxed the cells to zero pressure, though a cube keeps a shear stress of about 1 GPa, and aged them: it put a vacancy (neutral, and +2) or a proton at each O, or a hydride beside each metal atom, relaxed, undid that and relaxed again, and kept any form that was over 0.04 eV lower with no O–O or metal–metal bond. A wider search can still find lower ones. A sputtered or ALD film isn't made so, and its structure may differ.", "known_errors": "At 30 sites of ten such defects in three compositions, r²SCAN's search was repeated with up to twice the starts and other random shakes. Of their 55 forms, 51 kept their energy within 0.05 eV. The other four differed by 0.3 to 0.5 eV (20 to 35% of r²SCAN's mean gap), two each way, so a search can miss a lower form. The two that fell were among the five traps beside F or Cl, so the level (+1/−1) may well be too high, there by 0.15 eV. In cells four times as large, relaxed again in r²SCAN at the lower cutoff and with no new search, 55 formation energies moved by 0.13 eV, and 39 levels by 0.12 (root mean squares; both about 9% of that gap). Those of charged added O, of two holes and of two trapped electrons moved by up to 0.5. At the same structures, 16 r²SCAN levels differed in VASP by 0.04 eV, and 47 formation energies by 0.08 (root mean squares; 3 and 6% of that gap). From each method's conduction edge, 27 two-electron levels of added O, and of N, F or Cl in an O's place, lay on average 0.60 eV higher in r²SCAN than in the RPA with G₀W₀'s edge, and 0.42 higher in HSE06 (20 and 14% of G₀W₀'s gap). DD-PBE0's and HISS's differed from the RPA's by 2 and 4% of it (root mean squares).", "lab_check": "No energy or level of this defect in an amorphous film was compared with a measurement, so those and their trends with composition are unchecked. In crystals, the enthalpies of making ZnF₂ and GaF₃ from their metals' oxides and F₂, with O₂ given off, were compared with measured ones, at 298 K and with r²SCAN's harmonic modes. HSE06's were 2.5% off (0.05 eV for each F; a root mean square), within our bar of 0.2 eV, r²SCAN's and DD-PBE0's 3%, and HISS's 6%. In crystalline In₂O₃ and ZnO, r²SCAN's search found no form that traps further electrons. That agrees with measured films of In₂O₃ and (Mg,Zn)O, in which F is a shallow donor, though most of their F gives no carrier. HSE06's gap of amorphous InGaZnO₄ is 21% under measured ones, and DD-PBE0's and HISS's are 8 to 9% over.", "cell": {"atoms": "In48 Ga24 O108", "side_Å": 13.28, "film's_density_g/cm³": 6.44}, "site": "cell 6, site 137 (In2Ga), an O that was chosen at random, apart from its cell's others", "that_O_in_the_perfect_film": {"its_metals_(and_how_many_O_each_has)": "Ga at 1.84 Å (4 O), In at 2.11 Å (5 O), In at 2.20 Å (6 O)", "Bader_charge_e": -1.32, "electron's_potential_energy_over_the_mean_at_O_eV": 0.14, "atoms_within_3.5_Å_of_it_xyz": "O 0.00 0.00 0.00; Ga 0.53 -1.36 1.12; In -0.08 2.00 0.67; In 1.24 0.56 -1.72; O 2.61 1.18 -0.32; O 0.10 2.55 -1.38; O -0.70 -1.56 2.48; O 0.51 -2.96 0.24; O -0.13 -0.10 -3.04; O 2.27 -1.14 1.74; O 2.33 -1.41 -1.55; O -0.18 1.65 2.71; O -2.15 2.33 0.27; In -1.88 -0.96 -2.50"}, "cell's_gap_eV": {"r²SCAN": 1.55, "HSE06": 2.56, "DD-PBE0": 3.34, "HISS": 3.52, "HSE06, relaxed": 2.62}, "calculated_static_permittivity_in_the_correction": 14.8, "charges": [{"charge": "+1", "starting_structures": "26", "it_is": "a fluoride ion", "its_anions": [{"atom": "F", "its_metals_(and_how_many_O_each_has)": "Ga at 1.91 Å (3 O), In at 2.23 Å (5 O)", "Bader_charge_e": -0.8}], "from_the_chosen_site_Å": 0.17, "film's_change": {"furthest_move": "In by 0.39 Å", "bonds_made": "1 In–O"}, "atoms_within_3.5_Å_xyz": "F 0.00 0.00 0.00; Ga 0.64 -1.39 1.14; In 0.09 2.17 0.51; In 1.51 0.89 -2.10; O 2.43 1.27 -0.31; O -0.66 -1.50 2.38; O 0.59 -2.86 0.11; O -0.07 1.70 2.51; O 2.35 -1.03 1.66; O 0.19 2.65 -1.52; O 0.03 -0.06 -3.10; O -2.02 2.38 0.14; O 2.39 -1.26 -1.68; In -1.79 -0.88 -2.66; O -3.07 -1.23 -1.04", "its_own_atoms'_wavenumbers_cm⁻¹": [408, 257, 198], "formation_energy_eV": {"r²SCAN": -1.17, "HSE06": -0.96, "DD-PBE0": -0.62, "HISS": -0.54, "HSE06, relaxed": -0.96}, "of_which_the_images'_correction_in_r²SCAN_eV": 0.11, "to_add_for_a_free_energy_eV": {"against": "1 bar of F₂ and 0.2 bar of O₂", "100 °C": -0.07}}, {"charge": "−1", "starting_structures": "46, of which 27 shared their charge with a band, or had no bond to hold it", "it_is": "a fluoride ion, with two electrons trapped near it", "its_anions": [{"atom": "F", "its_metals_(and_how_many_O_each_has)": "Ga at 1.88 Å (3 O), In at 2.22 Å (5 O), In at 2.64 Å (4 O)", "Bader_charge_e": -0.8}], "trapped_electrons": {"of_the_highest_filled_level": "In with 4 O has 26% (and gains 0.77 e), In with 5 O has 13% (and gains 0.33 e)", "closest_of_those_metals": "In–In at 2.92 Å, against 3.56 in the perfect film"}, "from_the_chosen_site_Å": 0.44, "film's_change": {"furthest_move": "O by 2.15 Å", "move_over_0.5_Å": "5 O and 2 In", "bonds_broken": "5 In–O", "bonds_made": "6 In–O"}, "atoms_within_3.5_Å_xyz": "F 0.00 0.00 0.00; Ga 0.82 -1.32 1.07; In 0.34 2.18 0.23; In 1.15 0.51 -2.32; O 2.36 1.28 -0.58; O -0.41 -1.40 2.39; O 0.77 -2.78 0.04; O 0.12 1.77 2.28; O -1.81 2.49 -0.06; O 2.54 -0.92 1.51; O 0.29 2.69 -1.82; O -3.09 0.09 1.31; In -1.56 0.29 2.98; O 2.53 -1.26 -1.87; O -2.90 -1.16 -1.37; In -3.30 0.84 -0.73", "its_own_atoms'_wavenumbers_cm⁻¹": [434, 270, 200], "trapped_electrons'_Kohn–Sham_level_from_the_conduction_edge_eV": {"r²SCAN": -0.62, "HSE06": -1.19, "DD-PBE0": -1.92, "HISS": -1.73, "HSE06, relaxed": -1.27}, "formation_energy_eV": {"r²SCAN": 1.12, "HSE06": 0.99, "DD-PBE0": 0.66, "HISS": 0.83, "HSE06, relaxed": 0.96}, "of_which_the_images'_correction_in_r²SCAN_eV": 0.04, "to_add_for_a_free_energy_eV": {"against": "1 bar of F₂ and 0.2 bar of O₂"}}], "between_the_charges'_forms_in_r²SCAN_Å": {"+1 and −1": 0.3}, "levels_from_the_conduction_edge_eV": {"(+1/−1)": {"r²SCAN": 1.14, "HSE06": 0.97, "DD-PBE0": 0.64, "HISS": 0.68, "HSE06, relaxed": 0.96}}, "stablest_of_these_charges_at_the_conduction_edge,_before_any_hop": {"r²SCAN": "+1", "HSE06": "+1", "DD-PBE0": "+1", "HISS": "+1", "HSE06, relaxed": "+1"}, "those_methods_agree_on_it": true, "formation_energy_of_this_site's_bare_vacancy,_before_any_settling_elsewhere,_by_charge_eV": {"+2": {"r²SCAN": 2.26, "HSE06": 2.4, "DD-PBE0": 3.08, "HISS": 3.36, "HSE06, relaxed": 2.43}, "0": {"r²SCAN": 3.98, "HSE06": 3.84, "DD-PBE0": 3.87, "HISS": 4.34, "HSE06, relaxed": 3.84}}, "energy_of_filling_it_from_½F₂,_with_electrons_at_the_conduction_edge_eV": {"from charge 0 to +1": {"r²SCAN": -5.15, "HSE06": -4.8, "DD-PBE0": -4.49, "HISS": -4.87, "HSE06, relaxed": -4.8}, "from charge +2 to +1": {"r²SCAN": -3.43, "HSE06": -3.35, "DD-PBE0": -3.7, "HISS": -3.9, "HSE06, relaxed": -3.39}}, "if_it_parts_into_that_vacancy_and_a_distant_ion": {"added_ions_compared_in_this_cell": 2, "formation_energy_of_the_lowest_at_−1_eV": {"r²SCAN": -2.91, "HSE06": -2.81, "DD-PBE0": -3.17, "HISS": -3.48, "HSE06, relaxed": -2.84}, "its_sum_with_the_neutral_vacancy's_eV": {"r²SCAN": 1.07, "HSE06": 1.03, "DD-PBE0": 0.7, "HISS": 0.86, "HSE06, relaxed": 1.0}, "that_sum_over_the_searched_form_at_−1_eV": {"r²SCAN": -0.04, "HSE06": 0.04, "DD-PBE0": 0.04, "HISS": 0.03, "HSE06, relaxed": 0.04}, "level_(+1/−1)_with_that_sum,_from_the_conduction_edge_eV": {"r²SCAN": 1.12, "HSE06": 0.99, "DD-PBE0": 0.66, "HISS": 0.7, "HSE06, relaxed": 0.98}}, "notes": ["In r²SCAN, HSE06, DD-PBE0, HISS and relaxed HSE06 it's a shallow donor here, unless the ion can leave its site behind, and this form at −1 is at most metastable."], "note_on_the_runs": "A run of rough relaxations has up to four, with the time of all and the steps of the longest.", "run_times": ["rough r²SCAN relaxations of a search, in our DFT code, 31 runs (180 atoms): 121 to 2,277 s each on 4 vCPUs (AMD EPYC, Intel Xeon).", "relaxations with a learned potential, and not DFT (180 atoms): 7 s on one shared H100.", "r²SCAN relaxation and single point, in our DFT code, 3 runs (180 atoms): 166 to 400 s each on 8 vCPUs (AMD EPYC).", "single points in HSE06, DD-PBE0, HISS, with the search for lower states, in our DFT code, 2 runs (180 atoms): 44 to 65 s each on one H100.", "HSE06 relaxation and single point, in our DFT code, 2 runs (180 atoms): 26 to 50 s each on one H100.", "r²SCAN force constants by finite differences, in our DFT code, 3 runs (180 atoms): 278 to 632 s each on 8 vCPUs (AMD EPYC, Intel Xeon).", "the molecule F₂ in each method, with its modes, in our DFT code (2 atoms): 170 s on 8 vCPUs (AMD EPYC).", "the molecule O₂ in each method, in our DFT code (2 atoms): 82 s on one H200.", "rough r²SCAN relaxations of a search, in our DFT code (180 atoms): 60 s on 8 vCPUs (AMD EPYC).", "single points in HSE06, DD-PBE0, HISS, with the search for lower states, in our DFT code (180 atoms): 38 s on one H200.", "HSE06 relaxation and single point, in our DFT code (180 atoms): 20 s on one H200.", "single points in r²SCAN, HSE06, DD-PBE0, HISS, with the search for lower states, in our DFT code (180 atoms): 132 s on one H200.", "single points in HSE06, with the search for lower states, in our DFT code (180 atoms): 38 s on one H200."]}